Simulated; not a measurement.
{"film": "amorphous In–Ga–Zn oxide (In:Ga:Zn = 1:3:2)", "defect": "one added H", "method": "Plane-wave PAW DFT in VASP 6.6.1, with the potentials In_d, Ga_d_GW, Zn, O and H, at 450 eV, in a periodic amorphous cell of about 72 metal atoms, made self-consistent at the one k-point (¼, ¼, ¼). Each run begins with a rough one in PBEsol, which in a charged cell gives a BRMIX warning, as it starts from neutral atoms. Every run is a single point at a structure that r²SCAN relaxed in our DFT code, in a cell that a learned potential had quenched. A defect's structure is a minimum from a search about one site. It needn't be the lowest there, nor its charge the stable one. The cell has one defect for about 100 O, and a uniform background cancels any charge. Its O are matched to the perfect film's by the least movement, which also names any vacant site, and a distance from the defect is from the nearest of that site and its H. r²SCAN and LAK are meta-GGAs, and HSE06 is a screened hybrid. A shift is a core electron's binding energy, as XPS sees it, less its element's mean in the perfect cell. An initial-state shift has no hole, and is that of the depth of r²SCAN's 1s level, for the metals too. A shift with the hole comes from the cost in total energy of taking an electron from one atom's O 1s, In 3d, Ga 2p or Zn 2p shell and out of the cell, while the valence electrons relax, without spin, and the atoms and the other core electrons are held. That cost less the 1s level's depth is set against its mean over eight O, or two atoms of that metal, drawn at random from the perfect cell, and the difference is added to the initial-state shift. A defect's cell is aligned with the perfect one on the levels of the half of the atoms that lie furthest from the defect. The atoms described are any hydroxyl's O, the nearest metal to any H on metal and, where electrons are trapped, the nearby metal or pair of metals whose spheres gain most s electrons in r²SCAN. Beside an H, those must also match the metals that hold the electrons in our DFT code. If that leaves no O or no metal, the most changed one is added, which is that within 4 Å whose 1s level the defect moves most, up or down. In, Ga and Zn count as bonded to O within 2.65, 2.35 and 2.5 Å, and to H within 2.45, 2.2 and 2.25, and H to O within 1.3.", "film's_making": "The film is modelled by 8 cubic, periodic and stoichiometric cells of 168 atoms, with no surface and no hydrogen of their own. A learned potential cooled each from a melt, at 10 K/ps from 1,900 to 700 K, at no pressure. r²SCAN relaxed the cells to zero pressure, though a cube keeps a shear stress of about 1 GPa, and aged them: it put a vacancy (neutral, and +2) or a proton at each O, or a hydride beside each metal atom, relaxed, undid that and relaxed again, and kept any form that was over 0.04 eV lower with no O–O or metal–metal bond. A wider search can still find lower ones. A sputtered or ALD film isn't made so, and its structure may differ.", "known_errors": "An initial-state shift can have the wrong sign beside a defect: in our first 450 or so defects, r²SCAN's hole added 0.4 to 1.0 eV at a hydroxyl, and took 0.3 to 1.0 eV from a metal with trapped electrons, 0.2 ± 0.1 from a hydride's metal and 0.1 ± 0.2 from an O beside a vacancy. Beside a charged defect that was alone, with no free carriers, the shifts would be roughly 0.2 eV higher for each positive charge and lower for each negative one, which can be 100% of them, and that isn't added. The few drawn atoms leave the zero of the shifts with a hole unsure by about 0.04 eV, or 8% of a shift of 0.5 eV. In five defects' cells, a cutoff of 600 eV or four k-points moved r²SCAN's shifts by at most 0.01 eV, or 2% of their mean size. Between gases, such shifts were within about 5% of those of PySCF with all electrons, though each metal had only two or three gases. No larger cell was tried, and no second code has repeated a film.", "lab_check": "Against hydroxyls' measured O 1s shifts in eight crystalline hydroxides and oxyhydroxides, r²SCAN's were 14% (0.16 eV) off on average, mostly too small, which passes our bar of 25%. LAK's and HSE06's were 12% off. In amorphous InGaZnO₄, ZnGa₂O₄ and ZnAl₂O₄, seven separations of O 1s from a metal's line, less the same in that metal's own oxide, were 92% (0.23 eV) off in r²SCAN, which misses that bar, though the sources themselves scatter by 0.1 to 0.3 eV. The shifts of metal–metal bonds in GaSe and InSe had the right sign and were 33% too small, but are too few for a test. No shift at a vacancy or a hydride was checked.", "series": "XPS shifts: added H atoms in amorphous In–Ga–Zn oxide (In:Ga:Zn = 1:3:2)", "cell": {"name": "cell 8, site 142", "atoms_with_no_defect": "In12 Ga36 Zn24 O96", "side_Å": 12.84, "film's_density_g/cm³": 5.48}, "charge": "−1", "hydrogen_is": "H on metal", "atoms_within_4_Å_of_the_defect_or_described_below,_by_their_numbers_in_this_cell,_xyz_in_Å": "H 168: 0.00 0.00 0.00; Ga 24: -1.24 1.10 0.61; In 10: 1.62 -0.59 -0.83; O 84: -0.39 2.50 -0.22; O 103: -2.71 0.05 0.12; O 139: 0.21 -2.62 -0.75; O 142: -0.13 -1.90 2.01; O 91: -0.94 1.04 2.48; O 95: 2.32 1.50 -0.99; O 93: 2.65 -0.81 0.97; Ga 39: 1.44 2.75 0.11; O 85: -1.60 -0.53 -2.77; Ga 42: -1.11 -0.71 3.05; Ga 16: -0.69 -3.19 0.75; Ga 41: 1.73 -1.87 2.18; O 77: 1.57 -0.46 -2.93; Zn 66: -1.03 -2.25 -2.27; Zn 57: -0.09 0.30 -3.71; O 167: 1.87 2.66 1.85; Ga 14: -3.33 -1.38 1.09; O 117: -2.66 2.58 1.00; O 123: -2.47 -2.93 0.46", "about_this_form": ["This form came from a search for H on metal, which usually isn't the lowest at this charge: in r²SCAN a hydroxyl beside a metal–metal bond is often lower.", "The film doesn't go back once this defect is undone, so its changes include a lasting rearrangement."], "atoms": [{"line": "O 1s of atom 117", "is": "the most changed O within 4 Å", "neighbours_(and_how_many_O_each_metal_has)": "Ga at 1.88 Å (5 O), Zn at 1.99 Å (4 O), Ga at 2.09 Å (4 O), In at 2.24 Å (6 O)", "from_the_defect_Å": 3.84, "in_the_perfect_film": "Ga at 1.86 Å (4 O), Ga at 1.90 Å (4 O), Zn at 2.18 Å (4 O), In at 2.45 Å (6 O)", "moved_from_there_Å": 0.34, "initial-state_shift_in_r²SCAN_eV": 0.1, "of_which_the_change_from_the_perfect_film_eV": -0.58, "shift_with_the_hole_eV": {"r²SCAN": -0.01, "LAK": -0.01, "HSE06": 0.01}}, {"line": "Ga 2p of atom 24", "is": "the nearest metal to an H on metal", "neighbours": "O at 1.84, 1.87, 1.89 and 2.09 Å; H at 1.77 Å; nearest metal Zn at 2.93 Å", "from_the_defect_Å": 1.77, "in_the_perfect_film": "O at 1.79, 1.84, 1.89 and 1.90 Å; nearest metal Zn at 2.88 Å", "moved_from_there_Å": 0.15, "initial-state_shift_in_r²SCAN_eV": 0.2, "of_which_the_change_from_the_perfect_film_eV": -0.06, "shift_with_the_hole_eV": {"r²SCAN": 0.02, "LAK": 0.02, "HSE06": 0.05}}], "other_atoms_within_4_Å": {"columns": "the atom (and its neighbours), its distance from the defect in Å, its initial-state shift in r²SCAN, and the change in that from the perfect film, in eV", "rows": ["In 10 (4 O and 1 H, was 6 O) 1.91 0.67 0.20", "O 84 (Ga3, was InGa2) 2.54 -0.13 -0.17", "O 103 (Ga2Zn) 2.71 0.04 -0.10", "O 139 (InGaZn2) 2.74 0.33 -0.16", "O 142 (Ga3) 2.77 0.94 -0.06", "O 91 (InGa2) 2.84 0.35 -0.10", "O 95 (InGa2) 2.94 0.09 0.28", "O 93 (InGa2) 2.94 0.09 0.04", "Ga 39 (4 O) 3.10 -0.02 0.30", "O 85 (InZn2) 3.24 -0.36 0.04", "Ga 42 (4 O) 3.32 0.48 -0.07", "Ga 16 (4 O) 3.35 0.21 -0.06", "Ga 41 (4 O) 3.35 0.00 0.02", "O 77 (InGaZn) 3.35 -0.17 0.07", "Zn 66 (4 O) 3.36 0.29 -0.04", "Zn 57 (4 O) 3.72 -0.04 0.04", "O 167 (InGaZn) 3.74 -0.40 0.01", "Ga 14 (4 O) 3.76 -0.03 -0.01", "O 123 (InGa2) 3.86 0.31 -0.02"]}, "initial-state_shifts_in_r²SCAN_of_the_cell's_96_O": {"mean_change_from_the_perfect_film_of_the_12_within_4_Å_eV": -0.06, "greatest_eV": {"here": 0.94, "at_the_same_sites_in_the_perfect_film": 1.01}, "number_over_+0.8_eV": {"here": 2, "at_the_same_sites_in_the_perfect_film": 2}}, "rough_addition_to_the_shifts_beside_the_defect_if_it_were_alone,_with_no_background_or_free_carriers,_as_a_point_charge_in_the_film's_calculated_static_permittivity_eV": -0.23, "mean_seconds_for_one_hole_on_16_vCPUs,_with_the_last_two_starting_from_r²SCAN's_orbitals": {"the start in PBEsol": 262, "r²SCAN": 440, "LAK": 410, "HSE06": 2457}, "run_times": ["r²SCAN ground state, with core levels and field gradients, in VASP, 2 runs (168 to 169 atoms): 548 to 898 s each on 16 vCPUs (AMD EPYC, Intel Xeon).", "single points with a core hole in r²SCAN, then LAK, then HSE06, in VASP, 2 runs (169 atoms): 3,461 to 3,682 s each on 16 vCPUs (AMD EPYC).", "LAK ground state, with core levels and field gradients, in VASP (169 atoms): 764 s on 16 vCPUs (Intel Xeon).", "HSE06 ground state, with core levels and field gradients, in VASP (169 atoms): 3,639 s on 16 vCPUs (AMD EPYC)."]}